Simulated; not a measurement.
{"formula": "SrFe2OSe2", "space_group": "Pmmn", "property": "orbital make-up of the electronic states", "method": {"name": "r²SCAN, with Löwdin's projections of the states", "program": "our DFT code", "known_error": "In our tests on 61 crystals, our DFT code and VASP agreed within 0.05 eV on a centre and 1 point on a share nine times in ten, but another choice of orbitals often changes a share by 10 to 60% of itself, and typically moves a centre by 0.1 eV, or by 0.3 for an early metal's d and 0.7 for a metal's p."}, "notes": ["Our DFT code projects the states on free atoms' orbitals, made orthogonal by Löwdin's method, and our own script averages over energy, so counts and shares are approximate.", "A shell's centre is the mean energy of the middle 80% of its filled states, over all its element's atoms, and its marks are the means around their 10% and 90% points. Its count includes its share of the bonds, so a formally empty shell has one too.", "What a shell has below the lowest energy that is counted, as in the 2s bands of N, O and F, is left out, so its count can be short.", "Energies are from the valence-band top, and states are counted down to −12 eV. A shell may have gaps between its marks, so its centre is a mean and needn't be a level. Weight in a distant band can pull a mark far out, and the centre too.", "The shares of the highest filled and the lowest empty state are means over any states that are degenerate with them. Those within 0.3 eV can differ, since a flatter band nearby can outweigh that state.", "The rest of the states lies in shells that aren't named, such as most elements' outer s, or in no orbital, as between the atoms. Most metals' empty p shells aren't projected on, so their neighbours' counts and shares take in part of that weight.", "The empty d shell of Sr is projected on for the shares, and not for the counts.", "The d shell of Sr is wide enough to take in part of the neighbours' states, so its weight in the filled states can be too high.", "These states are calculated without spin–orbit coupling, which would split Se 4p.", "The remaining notes are on the crystal's structure and ground state.", "r²SCAN can choose the wrong magnetic order, or give one to a crystal that really has none.", "r²SCAN puts the magnetic metals Cr, Fe and Co too low in energy beside many of their compounds, so this crystal's energy above the hull may be too high."], "caution": "The crystal's structure or ground state is in some doubt; see the notes after the results.", "structure": {"origin_choice": 2, "cell": {"a": 3.979, "b": 9.507, "c": 6.578}, "sites": [["Sr", "2a", 0.25, 0.25, 0.0215], ["Fe", "4e", 0.25, 0.5758, 0.6115], ["O", "2b", 0.25, 0.75, 0.7452], ["Se", "4e", 0.25, 0.5511, 0.2453]], "relaxed_in": "r²SCAN", "starting_structure": "a calculated one from the Materials Project"}, "values": {"filled_shells": {"Fe 3d": {"electrons_per_atom": 6.4, "centre_eV": -3.39, "lower_mark_eV": -5.7, "upper_mark_eV": -0.8}, "O 2p": {"electrons_per_atom": 5.2, "centre_eV": -5.01, "lower_mark_eV": -6.6, "upper_mark_eV": -2.5}, "Se 4p": {"electrons_per_atom": 5.0, "centre_eV": -3.77, "lower_mark_eV": -5.5, "upper_mark_eV": -1.7}}, "shares_within_0.3_eV_of_the_valence_band_top_percent": {"Fe 3d": 81, "Se 4p": 10, "Sr 4d": 2, "O 2p": 2, "the rest": 5}, "shares_within_0.3_eV_of_the_conduction_band_bottom_percent": {"Fe 3d": 80, "Se 4p": 8, "O 2p": 3, "Sr 4d": 3, "the rest": 6}, "shares_of_the_highest_filled_state_percent": {"Fe 3d": 83, "Se 4p": 11, "O 2p": 2, "Sr 4d": 1, "the rest": 4}, "shares_of_the_lowest_empty_state_percent": {"Fe 3d": 84, "Se 4p": 5, "Sr 4d": 3, "O 2p": 2, "the rest": 6}}, "ground_state": {"method": "r²SCAN", "program": "our DFT code", "energy_above_hull_meV_per_atom": 29, "magnetic_order": "antiferromagnetic"}, "notes_on_the_results": {"notes": ["The remaining notes are on the crystal's structure and ground state.", "In its magnetic order, a distortion strains the crystal by up to 1.5% and shifts atoms by up to 0.08 Å, which is averaged out in the structure that is given.", "Without a U, the gap in r²SCAN of a compound with moments on an open d shell can be several times too narrow."]}, "run_times": {"this_property": ["Our DFT code, r²SCAN single point with density of states, 2 runs (24 atoms, 60 k-points, 378-point k-mesh for the density of states, spin-polarised): 2.0 min each on 16 vCPUs (AMD EPYC).", "Of these, the runs added for the analysis of the shells (methods run: r²SCAN) used 32 vCPU-minutes.", "Of these, the runs added for the analysis of the band edges (methods run: r²SCAN) used 33 vCPU-minutes.", "A calculation may also rest on runs that weren't added for it."]}}